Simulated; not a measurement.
{"material": "amorphous As₂₁Si₁₅Te₆₄", "nominal_atomic_percent": {"As": 21.0, "Si": 15.0, "Te": 64.0}, "how_its_cells_were_made": "A learned potential (a NEP) cooled 6 melts of about 100 atoms (starting temperature 1200 K) at 0.7 K/ps, under 0.3 GPa, and another, PET-MAD, annealed them. VASP, in r²SCAN+rVV10 without spin, then relaxed each glass's atoms and volume at 0 K. The melts were cooled under a load, which was chosen to bring six trial glasses near their measured densities. So fast a quench leaves more disorder than a real glass has, and the composition may really crystallise or unmix.", "cell": "Number 1 of 5. One cell's values scatter about the glass's.", "atoms_in_the_cell": {"As": 20, "Si": 15, "Te": 62}, "structure": {"method": "A learned potential's quench, last relaxed in r²SCAN+rVV10 by our DFT code.", "cubic_cell_side_angstrom": 15.057, "positions_angstrom": {"As": [[1.65, 8.43, 13.95], [3.85, 9.3, 8.74], [1.62, 9.21, 11.58], [3.58, 9.67, 14.87], [15.0, 9.94, 0.03], [4.07, 9.3, 11.24], [10.07, 7.7, 3.03], [9.72, 10.47, 5.4], [6.58, 3.74, 9.08], [14.51, 2.63, 6.73], [11.08, 6.26, 13.04], [4.74, 1.98, 0.3], [13.17, 10.4, 5.0], [7.32, 14.88, 5.32], [6.94, 12.03, 11.35], [10.18, 3.28, 10.43], [9.61, 8.81, 7.29], [14.1, 10.74, 12.94], [3.2, 7.88, 1.5], [1.52, 1.23, 6.89]], "Si": [[8.58, 2.46, 8.81], [0.39, 4.09, 13.23], [6.49, 7.5, 2.53], [0.02, 2.07, 0.52], [8.59, 3.68, 12.18], [0.6, 0.92, 9.1], [6.18, 9.75, 8.38], [5.25, 1.96, 8.16], [1.58, 6.88, 11.13], [0.62, 11.2, 7.05], [0.1, 12.51, 9.81], [6.65, 14.94, 3.03], [9.43, 0.95, 5.24], [3.3, 0.8, 1.8], [7.69, 13.97, 14.47]], "Te": [[14.41, 6.13, 12.11], [11.23, 8.83, 13.57], [15.02, 4.81, 5.25], [7.54, 9.64, 10.49], [6.27, 11.95, 7.13], [1.38, 6.44, 8.67], [4.1, 6.74, 8.37], [12.28, 8.09, 1.58], [1.06, 4.36, 0.62], [5.38, 14.92, 9.52], [7.22, 10.93, 4.75], [11.84, 11.05, 2.81], [9.57, 5.3, 2.19], [14.48, 3.16, 9.31], [12.4, 6.21, 8.28], [10.42, 12.26, 7.16], [5.2, 6.37, 0.65], [0.71, 12.66, 12.27], [2.15, 2.4, 3.44], [14.6, 12.57, 5.25], [7.15, 7.84, 7.05], [2.44, 3.28, 11.97], [9.69, 3.09, 6.6], [5.64, 1.77, 5.7], [2.39, 6.12, 4.7], [13.65, 14.46, 9.22], [4.6, 8.78, 3.58], [4.37, 13.85, 2.89], [14.08, 1.18, 2.67], [6.59, 2.27, 2.09], [10.07, 5.79, 9.68], [7.65, 11.54, 13.84], [12.03, 5.49, 0.36], [11.19, 14.2, 5.37], [1.9, 11.4, 0.93], [11.1, 12.05, 11.14], [4.3, 11.87, 11.67], [12.17, 12.28, 13.88], [2.38, 0.23, 10.71], [4.22, 4.28, 3.68], [13.72, 2.23, 13.44], [13.67, 12.59, 1.48], [7.47, 5.82, 4.13], [1.51, 0.03, 0.18], [11.08, 7.07, 5.98], [3.52, 5.81, 12.36], [1.84, 9.34, 5.88], [6.33, 2.85, 11.54], [8.44, 13.65, 1.81], [8.46, 6.03, 13.12], [3.03, 3.11, 7.94], [5.34, 14.81, 14.02], [14.15, 10.36, 8.89], [8.28, 9.09, 1.68], [2.19, 12.68, 8.34], [10.25, 1.6, 2.91], [8.21, 15.02, 8.84], [9.54, 15.01, 13.11], [14.96, 8.75, 3.94], [11.28, 9.31, 10.81], [12.42, 3.24, 3.52], [9.28, 2.45, 14.25]]}}, "density": {"method": "The volume that VASP's r²SCAN+rVV10 gave after the learned potential's quench.", "known_error": "It was about 4% under the measured density in 32 chalcogenide glasses and films.", "g_per_cm3": 4.78}, "thermal_conductivity": {"method": "Calculated by the harmonic theory of Allen and Feldman, in r²SCAN+rVV10 without spin, by our plane-wave PAW DFT code. That relaxed the cell's atoms again at its volume, to 0.003 eV/Å, and found its force constants by perturbation theory, at 300 eV and Γ. They were interpolated to 4×4×4 wavevectors. The long-ranged forces of the Born charges are left out in this cell, where the filled and empty levels at that k-point, which may be a defect's, lie within 0.5 eV, and the levels there are smeared by 0.05 eV. A mode's diffusivity sums its couplings to the others by the heat flux, and we gave that sum's delta function a Gaussian's standard deviation of 0.32 meV, which is four spacings of the lower half of the modes. The modes have Bose–Einstein statistics, and the structure is frozen at every temperature. Anharmonicity, the long free paths of sound waves, any electrons' heat and a film's interfaces are left out.", "known_error": "It usually reads low, and it failed its check on changes. For about 35 chalcogenide glasses and films at room temperature, it gave a median of about 0.75 of the measured value, and 0.6 to 1.15 for eight in ten. Most bulk selenides read about 0.7, as did Ge₂Sb₂Te₅, the best-measured film, while one laboratory's films and two Te-rich glasses mostly read high. It followed the changes among bulk Ge–Ga–Se glasses, but among like tellurides it did worse than assuming none. Other temperatures are unchecked, and many such glasses soften or crystallise below 600 K.", "at_300_k_w_per_m_k": 0.105, "along_x_y_and_z_at_300_k_w_per_m_k": [0.0932, 0.104, 0.118], "by_temperature_w_per_m_k": {"100 K": 0.0996, "150 K": 0.103, "200 K": 0.104, "250 K": 0.105, "300 K": 0.105, "400 K": 0.106, "500 K": 0.106, "600 K": 0.106}}, "notes_on_the_results": {"remarks": ["One melt gave no relaxation. The relaxation stalled."]}, "run_times": ["r²SCAN+rVV10 relaxation, perturbation theory and Allen–Feldman sums in our DFT code (97 atoms): 925 s on 16 vCPUs (AMD EPYC)."]}